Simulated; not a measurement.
{"formula": "ScHfInAl", "space_group": "P4mm", "property": "optical response and colour of a metal", "method": {"name": "r²SCAN", "program": "dft", "known_error": "In our tests on 21 metals, its reflectance near 633 nm missed the measured one by 4 percentage points in the median, but by 19 to 28 in copper, TiN and AuAl₂, and in an earlier test by 38 in VN."}, "notes": ["The spectrum is that of independent particles, without local fields or spin–orbit coupling. The free electrons' damping isn't calculated, but taken as 0.1 eV. The transitions between bands are smeared by 0.1 eV, and their lifetimes, which would smooth peaks and dips, are left out.", "A reflectance is a flat surface's at normal incidence, and the colour is that of its mirror reflection in daylight. They and ε are means over polarisations. The film is free-standing and has that mean ε, and the sunlight is AM1.5G. The sphere is far smaller than the wavelength, and a value for a range is a mean over photon energy.", "These are the figures of the magnetic order that is given, and can change much with that order. The plasma energy and colour can be far off if the moments are false.", "The lowest plasmon is taken as the first energy at which ε₁ rises through zero with an ε₂ under 2, or under 5 if that zero is sharp. The strongest peak of energy loss can lie far higher. Over 8 eV ε₁ often grazes zero, so the plasmon can be many eV wide, and another zero could have counted. Its energy hasn't been tested against measurement.", "The remaining notes are on the crystal's structure and ground state.", "r²SCAN can give a metal moments that are too large, or that the real one lacks, and can choose the wrong order."], "caution": "The crystal's structure or ground state is in some doubt; see the notes after the results.", "structure": {"cell": {"a": 3.054, "c": 8.717}, "sites": [["Sc", "1a", 0, 0, 0], ["Hf", "1a", 0, 0, 0.4667], ["In", "1b", 0.5, 0.5, 0.7323], ["Al", "1b", 0.5, 0.5, 0.2376]], "relaxed_in": "r²SCAN", "starting_structure": "a calculated one from the Alexandria database"}, "values": {"unscreened_plasma_energy_of_free_electrons_eV": 4.1, "least_unscreened_plasma_energy_over_polarisations_eV": 2.87, "polarisation_of_plasmon_and_onset": "across c", "lowest_plasmon_eV": 14.32, "interband_onset_eV": null, "reflectance_percent": {"450 nm": 47, "550 nm": 46, "633 nm": 48, "650 nm": 49}, "permittivity_at_633_nm": {"ε1": 1.3, "ε2": 16}, "interband_ε2": {"0.5 eV": 48, "0.75 eV": 38, "1 eV": 26, "1.25 eV": 24, "1.5 eV": 21, "2 eV": 15, "3 eV": 15, "5 eV": 11}, "colour_CIELAB": {"L*": 74, "a*": 1, "b*": -1, "C*": 2}, "sunlight_absorbed_by_an_opaque_piece_percent": 45, "daylight_through_a_10_nm_film_percent": 29, "width_of_hyperbolic_range_eV": 0.0, "absorption_of_a_small_sphere_in_water_um2_per_um3": {"400 to 700 nm": 15, "700 to 1350 nm": 6.3}, "mean_interband_ε2_from_800_to_2500_nm": 30}, "ground_state": {"method": "r²SCAN", "program": "dft", "energy_above_hull_meV_per_atom": 96, "magnetic_order": "ferromagnetic", "kind_of_order_is_decided_in_this_method": false}, "notes_on_the_results": {"notes": ["The free electrons' plasma energy is 4.10 eV (4.6 across c and 2.9 along c). The plasmon is given for light polarised across c, where the crystal conducts best. That polarisation's ε₁ first rises through zero at 1.72 eV, but with an ε₂ of 17 that is too damped to count as a plasmon. The lowest zero that is sharp, or has little loss, is the plasmon at 14.32 eV.", "For light polarised across c, the ε₂ of the transitions between bands is already over 1 at 0.3 eV, the lowest energy that is looked at, so no onset is given. A clear window, in which it stays under 1 just above the plasmon, is looked for only where the plasmon lies under 5 eV.", "The absorption of a small sphere of it in water has no strong, clear peak between 0.5 and 5 eV, but rises to 45 μm² per μm³ by 5 eV. The sphere's plasmon needs ε₁ near −3.5 and a small ε₂.", "From 3.45 eV to 5.61 eV, ε₁ is negative for one polarisation and positive for another, and that is the widest of several such stretches. But to count as hyperbolic it has to be larger in size than ε₂ in both, and no such range is 0.05 eV wide. Within that stretch it comes nearest at 5.00 eV, where ε is −4.0 + 12i across c and 1.7 + 8.3i along c.", "The remaining notes are on the crystal's structure and ground state.", "The magnetic order is undecided, since the lowest states are too close to rank with confidence."]}, "run_times": {"this_property": ["r²SCAN single point with independent-particle optics (4 atoms, 3,072 k-points, 1,536-point k-mesh for the optics, 62 bands, k·p interpolation between the k-points, spin-polarised): 2.0 min on 4 vCPUs (AMD EPYC)."]}}